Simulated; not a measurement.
{"material": "amorphous Nb₀.₉B₀.₁O₁.₇₅N₀.₄₄ on GaN", "family": "amorphous insulators on GaN and silicon carbide", "design": {"channel": "GaN", "host": "Nb", "guest": "B", "share": 0.1, "nitrogen": 0.2}, "what": "one periodic stack of amorphous Nb₀.₉B₀.₁O₁.₇₅N₀.₄₄ and GaN(0001), with two interfaces", "formula": "Ga120Nb31B3H18N136O67", "method": "Quenched from the melt with the learned potential PET-MAD, and partly relaxed in r²SCAN with the channel's inner planes held. The barriers use this stack's line-up, HSE06 edges for the channel, and dielectric-dependent PBE0 edges for the vibrating glass. The channel is two mirrored halves, whose backs are capped with hydrogen and face each other across a gap.", "check_against_measurements": {"summary": "Barriers for holes were compared with 18 photoemission values from three groups, mostly of simple oxides on GaN. A change of insulator within one group's values was 0.63 eV off, against 1.03 eV for predicting no change, but among the metal oxides alone it was hardly better than predicting no change. Barriers for electrons failed the same check (1.6 eV off, no better than no change), and oxynitrides, the interface's own dipole and the other properties are unchecked.", "properties": {"barrier for holes": {"bar": "missed, with an error in a change of 0.63 eV, where 0.5 was allowed and predicting no change gives 1.03", "least_change_taken_as_resolved": "0.65 eV"}}, "failed": {"barrier for electrons": "an error in a change of 1.63 eV, against a bar of 0.50 and 1.60 for predicting no change"}}, "known_limit": "Against 12 measured cases on GaN and SiC, ten of this method's conduction edges were within about 0.8 eV, as often high as low. MgO's was about 3 eV too low, and that of an oxide of Al and Ti 1.5 eV too high. So a change in the barrier for electrons between insulators was no better than predicting none.", "caveats": ["By our own rule, a cell is partly crystallised if its cations' strongest Bragg peak is over half a perfect crystal's. Glassy ones have 0.15 to 0.4 of it, and some lie between.", "The hybrid's gaps of these glasses can miss those of real films by about 2 eV either way. Silica's is 9.9 eV against a measured 8.9 (Afanas'ev and Stesmans, 2000), and MgO's barriers on GaN are 2.3 eV for holes and 0.1 for electrons, against a measured 1.2 and 2.8 (Supardan and colleagues, 2019)."], "quench_ps": 13.8, "partly_crystallised": false, "strongest_bragg_peak_of_the_cations": 0.276, "barriers_ev": {"electrons": 0.993, "holes": -0.158}, "r2scan_gap_at_one_k_point_ev": 1.973, "largest_force_left_ev_angstrom": 0.059, "structure_from_learned_potential": {"lattice_angstrom": [[9.567, 5.524, 0.0], [-9.567, 5.524, 0.0], [0.0, 0.0, 48.044]], "sites_fractional": [["Ga", 0.0031, 0.5062, 0.5857], ["Ga", 0.1672, 0.8352, 0.5828], ["Ga", 0.0003, 0.0031, 0.5819], ["Ga", 0.1689, 0.3405, 0.5849], ["Ga", 0.3335, 0.6708, 0.5839], ["Ga", 0.3342, 0.1699, 0.5765], ["Ga", 0.5039, 0.5049, 0.582], ["Ga", 0.666, 0.8379, 0.5871], ["Ga", 0.5082, 0.0122, 0.5859], ["Ga", 0.6696, 0.3359, 0.5826], ["Ga", 0.8363, 0.6719, 0.5844], ["Ga", 0.8375, 0.17, 0.5839], ["N", 0.1679, 0.6698, 0.5701], ["N", 0.3366, 0.0029, 0.5712], ["N", 0.1692, 0.1741, 0.57], ["N", 0.3361, 0.5034, 0.5708], ["N", 0.5009, 0.8408, 0.5726], ["N", 0.5024, 0.3352, 0.5694], ["N", 0.6703, 0.6749, 0.5711], ["N", 0.8311, 0.9999, 0.5707], ["N", 0.6726, 0.1716, 0.57], ["N", 0.8354, 0.5036, 0.5709], ["N", 0.0018, 0.8376, 0.5701], ["N", 0.003, 0.3399, 0.5711], ["Ga", 0.1664, 0.666, 0.5299], ["Ga", 0.3341, 0.9983, 0.5294], ["Ga", 0.1654, 0.168, 0.5289], ["Ga", 0.3332, 0.5002, 0.53], ["Ga", 0.5007, 0.8344, 0.531], ["Ga", 0.5021, 0.335, 0.5286], ["Ga", 0.6683, 0.6694, 0.5303], ["Ga", 0.8316, 0.9993, 0.5301], ["Ga", 0.6677, 0.1669, 0.5298], ["Ga", 0.8346, 0.5008, 0.5302], ["Ga", 0.9998, 0.8333, 0.5297], ["Ga", 0.0, 0.3346, 0.5304], ["N", 0.0, 0.5, 0.5166], ["N", 0.1667, 0.8333, 0.5166], ["N", 0.0, 0.0, 0.5166], ["N", 0.1667, 0.3333, 0.5166], ["N", 0.3333, 0.6667, 0.5166], ["N", 0.3333, 0.1667, 0.5166], ["N", 0.5, 0.5, 0.5166], ["N", 0.6667, 0.8333, 0.5166], ["N", 0.5, 0.0, 0.5166], ["N", 0.6667, 0.3333, 0.5166], ["N", 0.8333, 0.6667, 0.5166], ["N", 0.8333, 0.1667, 0.5166], ["Ga", 0.0, 0.5, 0.4759], ["Ga", 0.1667, 0.8333, 0.4759], ["Ga", 0.0, 0.0, 0.4759], ["Ga", 0.1667, 0.3333, 0.4759], ["Ga", 0.3333, 0.6667, 0.4759], ["Ga", 0.3333, 0.1667, 0.4759], ["Ga", 0.5, 0.5, 0.4759], ["Ga", 0.6667, 0.8333, 0.4759], ["Ga", 0.5, 0.0, 0.4759], ["Ga", 0.6667, 0.3333, 0.4759], ["Ga", 0.8333, 0.6667, 0.4759], ["Ga", 0.8333, 0.1667, 0.4759], ["N", 0.1667, 0.6667, 0.4626], ["N", 0.3333, 1.0, 0.4626], ["N", 0.1667, 0.1667, 0.4626], ["N", 0.3333, 0.5, 0.4626], ["N", 0.5, 0.8333, 0.4626], ["N", 0.5, 0.3333, 0.4626], ["N", 0.6667, 0.6667, 0.4626], ["N", 0.8333, 1.0, 0.4626], ["N", 0.6667, 0.1667, 0.4626], ["N", 0.8333, 0.5, 0.4626], ["N", 0.0, 0.8333, 0.4626], ["N", 1.0, 0.3333, 0.4626], ["Ga", 0.1667, 0.6667, 0.4218], ["Ga", 0.3333, 1.0, 0.4218], ["Ga", 0.1667, 0.1667, 0.4218], ["Ga", 0.3333, 0.5, 0.4218], ["Ga", 0.5, 0.8333, 0.4218], ["Ga", 0.5, 0.3333, 0.4218], ["Ga", 0.6667, 0.6667, 0.4218], ["Ga", 0.8333, 1.0, 0.4218], ["Ga", 0.6667, 0.1667, 0.4218], ["Ga", 0.8333, 0.5, 0.4218], ["Ga", 0.0, 0.8333, 0.4218], ["Ga", 1.0, 0.3333, 0.4218], ["N", 0.0, 0.5, 0.4085], ["N", 0.1667, 0.8333, 0.4085], ["N", 0.0, 0.0, 0.4085], ["N", 0.1667, 0.3333, 0.4085], ["N", 0.3333, 0.6667, 0.4085], ["N", 0.3333, 0.1667, 0.4085], ["N", 0.5, 0.5, 0.4085], ["N", 0.6667, 0.8333, 0.4085], ["N", 0.5, 0.0, 0.4085], ["N", 0.6667, 0.3333, 0.4085], ["N", 0.8333, 0.6667, 0.4085], ["N", 0.8333, 0.1667, 0.4085], ["Ga", 0.0, 0.5, 0.3678], ["Ga", 0.1667, 0.8333, 0.3678], ["Ga", 0.0, 0.0, 0.3678], ["Ga", 0.1667, 0.3333, 0.3678], ["Ga", 0.3333, 0.6667, 0.3678], ["Ga", 0.3333, 0.1667, 0.3678], ["Ga", 0.5, 0.5, 0.3678], ["Ga", 0.6667, 0.8333, 0.3678], ["Ga", 0.5, 0.0, 0.3678], ["Ga", 0.6667, 0.3333, 0.3678], ["Ga", 0.8333, 0.6667, 0.3678], ["Ga", 0.8333, 0.1667, 0.3678], ["N", 0.1667, 0.6667, 0.3544], ["N", 0.3333, 1.0, 0.3544], ["N", 0.1667, 0.1667, 0.3544], ["N", 0.3333, 0.5, 0.3544], ["N", 0.5, 0.8333, 0.3544], ["N", 0.5, 0.3333, 0.3544], ["N", 0.6667, 0.6667, 0.3544], ["N", 0.8333, 1.0, 0.3544], ["N", 0.6667, 0.1667, 0.3544], ["N", 0.8333, 0.5, 0.3544], ["N", 0.0, 0.8333, 0.3544], ["N", 1.0, 0.3333, 0.3544], ["H", 0.3333, 1.0, 0.3332], ["H", 0.1667, 0.1667, 0.3332], ["H", 0.3333, 0.5, 0.3332], ["H", 0.5, 0.8333, 0.3332], ["H", 0.6667, 0.6667, 0.3332], ["H", 0.6667, 0.1667, 0.3332], ["H", 0.8333, 0.5, 0.3332], ["H", 0.0, 0.8333, 0.3332], ["H", 1.0, 0.3333, 0.3332], ["Ga", 0.999, 0.4984, 0.0066], ["Ga", 0.1655, 0.839, 0.9998], ["Ga", 0.9977, 0.9993, 0.9996], ["Ga", 0.1655, 0.3334, 0.0015], ["Ga", 0.3346, 0.6663, 0.0019], ["Ga", 0.3335, 0.1657, 0.997], ["Ga", 0.4999, 0.4972, 0.0012], ["Ga", 0.6677, 0.8343, 0.9981], ["Ga", 0.4985, 0.9955, 0.002], ["Ga", 0.6631, 0.327, 0.9993], ["Ga", 0.8341, 0.6683, 0.9988], ["Ga", 0.8317, 0.1608, 0.999], ["N", 0.1657, 0.6687, 0.0126], ["N", 0.3328, 0.9999, 0.0136], ["N", 0.1671, 0.1661, 0.0122], ["N", 0.3336, 0.4994, 0.0147], ["N", 0.5011, 0.8309, 0.0142], ["N", 0.4998, 0.3309, 0.0132], ["N", 0.6673, 0.6666, 0.0121], ["N", 0.832, 0.9974, 0.0138], ["N", 0.6679, 0.1638, 0.0134], ["N", 0.8301, 0.4981, 0.012], ["N", 0.9971, 0.8322, 0.0139], ["N", 0.996, 0.3301, 0.0138], ["Ga", 0.1683, 0.6691, 0.0546], ["Ga", 0.3333, 0.0008, 0.0539], ["Ga", 0.1672, 0.1657, 0.0534], ["Ga", 0.3339, 0.4999, 0.0547], ["Ga", 0.5014, 0.8336, 0.0544], ["Ga", 0.4993, 0.3322, 0.0537], ["Ga", 0.667, 0.6676, 0.0534], ["Ga", 0.833, 0.9992, 0.0538], ["Ga", 0.6674, 0.1664, 0.0539], ["Ga", 0.8307, 0.4999, 0.0543], ["Ga", 0.9994, 0.8335, 0.054], ["Ga", 0.9991, 0.3308, 0.0549], ["N", 0.0, 0.5, 0.0674], ["N", 0.1667, 0.8333, 0.0674], ["N", 0.0, 0.0, 0.0674], ["N", 0.1667, 0.3333, 0.0674], ["N", 0.3333, 0.6667, 0.0674], ["N", 0.3333, 0.1667, 0.0674], ["N", 0.5, 0.5, 0.0674], ["N", 0.6667, 0.8333, 0.0674], ["N", 0.5, 0.0, 0.0674], ["N", 0.6667, 0.3333, 0.0674], ["N", 0.8333, 0.6667, 0.0674], ["N", 0.8333, 0.1667, 0.0674], ["Ga", 0.0, 0.5, 0.1081], ["Ga", 0.1667, 0.8333, 0.1081], ["Ga", 0.0, 0.0, 0.1081], ["Ga", 0.1667, 0.3333, 0.1081], ["Ga", 0.3333, 0.6667, 0.1081], ["Ga", 0.3333, 0.1667, 0.1081], ["Ga", 0.5, 0.5, 0.1081], ["Ga", 0.6667, 0.8333, 0.1081], ["Ga", 0.5, 0.0, 0.1081], ["Ga", 0.6667, 0.3333, 0.1081], ["Ga", 0.8333, 0.6667, 0.1081], ["Ga", 0.8333, 0.1667, 0.1081], ["N", 0.1667, 0.6667, 0.1214], ["N", 0.3333, 1.0, 0.1214], ["N", 0.1667, 0.1667, 0.1214], ["N", 0.3333, 0.5, 0.1214], ["N", 0.5, 0.8333, 0.1214], ["N", 0.5, 0.3333, 0.1214], ["N", 0.6667, 0.6667, 0.1214], ["N", 0.8333, 1.0, 0.1214], ["N", 0.6667, 0.1667, 0.1214], ["N", 0.8333, 0.5, 0.1214], ["N", 0.0, 0.8333, 0.1214], ["N", 1.0, 0.3333, 0.1214], ["Ga", 0.1667, 0.6667, 0.1622], ["Ga", 0.3333, 1.0, 0.1622], ["Ga", 0.1667, 0.1667, 0.1622], ["Ga", 0.3333, 0.5, 0.1622], ["Ga", 0.5, 0.8333, 0.1622], ["Ga", 0.5, 0.3333, 0.1622], ["Ga", 0.6667, 0.6667, 0.1622], ["Ga", 0.8333, 1.0, 0.1622], ["Ga", 0.6667, 0.1667, 0.1622], ["Ga", 0.8333, 0.5, 0.1622], ["Ga", 0.0, 0.8333, 0.1622], ["Ga", 1.0, 0.3333, 0.1622], ["N", 0.0, 0.5, 0.1755], ["N", 0.1667, 0.8333, 0.1755], ["N", 0.0, 0.0, 0.1755], ["N", 0.1667, 0.3333, 0.1755], ["N", 0.3333, 0.6667, 0.1755], ["N", 0.3333, 0.1667, 0.1755], ["N", 0.5, 0.5, 0.1755], ["N", 0.6667, 0.8333, 0.1755], ["N", 0.5, 0.0, 0.1755], ["N", 0.6667, 0.3333, 0.1755], ["N", 0.8333, 0.6667, 0.1755], ["N", 0.8333, 0.1667, 0.1755], ["Ga", 0.0, 0.5, 0.2162], ["Ga", 0.1667, 0.8333, 0.2162], ["Ga", 0.0, 0.0, 0.2162], ["Ga", 0.1667, 0.3333, 0.2162], ["Ga", 0.3333, 0.6667, 0.2162], ["Ga", 0.3333, 0.1667, 0.2162], ["Ga", 0.5, 0.5, 0.2162], ["Ga", 0.6667, 0.8333, 0.2162], ["Ga", 0.5, 0.0, 0.2162], ["Ga", 0.6667, 0.3333, 0.2162], ["Ga", 0.8333, 0.6667, 0.2162], ["Ga", 0.8333, 0.1667, 0.2162], ["N", 0.1667, 0.6667, 0.2296], ["N", 0.3333, 1.0, 0.2296], ["N", 0.1667, 0.1667, 0.2296], ["N", 0.3333, 0.5, 0.2296], ["N", 0.5, 0.8333, 0.2296], ["N", 0.5, 0.3333, 0.2296], ["N", 0.6667, 0.6667, 0.2296], ["N", 0.8333, 1.0, 0.2296], ["N", 0.6667, 0.1667, 0.2296], ["N", 0.8333, 0.5, 0.2296], ["N", 0.0, 0.8333, 0.2296], ["N", 1.0, 0.3333, 0.2296], ["H", 0.3333, 1.0, 0.2508], ["H", 0.1667, 0.1667, 0.2508], ["H", 0.3333, 0.5, 0.2508], ["H", 0.5, 0.8333, 0.2508], ["H", 0.6667, 0.6667, 0.2508], ["H", 0.6667, 0.1667, 0.2508], ["H", 0.8333, 0.5, 0.2508], ["H", 0.0, 0.8333, 0.2508], ["H", 1.0, 0.3333, 0.2508], ["N", 0.8504, 0.6559, 0.6235], ["Nb", 0.2045, 0.5116, 0.6488], ["N", 0.1172, 0.6949, 0.8458], ["O", 0.6014, 0.3504, 0.8509], ["O", 0.8434, 0.5129, 0.667], ["O", 0.6849, 0.2097, 0.6604], ["O", 0.9711, 0.0121, 0.7751], ["O", 0.5388, 0.4883, 0.6185], ["N", 0.8622, 0.6784, 0.7615], ["O", 0.9905, 0.5041, 0.7577], ["O", 0.138, 0.6321, 0.6726], ["N", 0.3878, 0.6531, 0.7787], ["O", 0.0772, 0.6892, 0.7166], ["Nb", 0.5591, 0.0344, 0.8845], ["O", 0.2363, 0.6401, 0.8859], ["Nb", 0.5063, 0.8325, 0.9377], ["O", 0.3468, 0.668, 0.9633], ["O", 0.1512, 0.8225, 0.6209], ["Nb", 0.9223, 0.234, 0.8687], ["O", 0.8292, 0.3322, 0.7136], ["O", 0.477, 0.5146, 0.8728], ["O", 0.8885, 0.8938, 0.9161], ["O", 0.102, 0.4742, 0.8117], ["O", 0.9739, 0.9803, 0.9614], ["Nb", 0.015, 0.6922, 0.6437], ["Nb", 0.0124, 0.9744, 0.691], ["Nb", 0.6688, 0.8427, 0.665], ["O", 0.6763, 0.6411, 0.8338], ["O", 0.1406, 0.9094, 0.7527], ["N", 0.6601, 0.8526, 0.9585], ["O", 0.6519, 0.3008, 0.7573], ["Nb", 0.9878, 0.8256, 0.9399], ["Nb", 0.3157, 0.5227, 0.8811], ["O", 0.3183, 0.3392, 0.7086], ["Nb", 0.1385, 0.871, 0.8269], ["O", 0.3303, 0.3148, 0.8312], ["O", 0.6667, 0.8713, 0.7426], ["Nb", 0.1604, 0.0685, 0.77], ["O", 0.0379, 0.8423, 0.6716], ["Nb", 0.672, 0.5116, 0.644], ["N", 0.3345, 0.2329, 0.7521], ["Nb", 0.1847, 0.3485, 0.824], ["O", 0.4346, 0.6552, 0.9162], ["Nb", 0.5288, 0.4471, 0.8398], ["O", 0.5349, 0.1712, 0.903], ["N", 0.3441, 0.5232, 0.6705], ["O", 0.8526, 0.6763, 0.9598], ["Nb", 0.8951, 0.1269, 0.7915], ["N", 0.917, 0.3977, 0.8645], ["Nb", 0.4797, 0.5022, 0.6931], ["O", 0.5553, 0.4444, 0.7959], ["Nb", 0.8289, 0.0122, 0.9338], ["O", 0.4897, 0.9261, 0.7514], ["O", 0.1461, 0.3549, 0.8659], ["Nb", 0.5292, 0.3731, 0.7607], ["O", 0.851, 0.1421, 0.9615], ["O", 0.6609, 0.3248, 0.6218], ["O", 0.0255, 0.5344, 0.6241], ["O", 0.1393, 0.8584, 0.9627], ["B", 0.6242, 0.1948, 0.6344], ["O", 0.4752, 0.4837, 0.9626], ["O", 0.1941, 0.9442, 0.8626], ["O", 0.5367, 0.0719, 0.6224], ["Nb", 0.7164, 0.7245, 0.74], ["Nb", 0.2931, 0.6732, 0.8071], ["O", 0.8743, 0.8424, 0.7171], ["Nb", 0.3343, 0.4956, 0.9454], ["O", 0.1256, 0.1416, 0.67], ["O", 0.4146, 0.913, 0.8626], ["O", 0.1342, 0.1083, 0.7233], ["O", 0.8805, 0.1844, 0.7528], ["Nb", 0.8499, 0.3512, 0.677], ["N", 0.5768, 0.93, 0.6825], ["Nb", 0.5565, 0.8549, 0.7795], ["O", 0.1497, 0.7366, 0.7911], ["Nb", 0.5036, 0.8351, 0.7157], ["O", 0.859, 0.1653, 0.6216], ["O", 0.0242, 0.0423, 0.6189], ["N", 0.7237, 0.9874, 0.7997], ["O", 0.1564, 0.3406, 0.6238], ["O", 0.1716, 0.3793, 0.9646], ["B", 0.1744, 0.6836, 0.7001], ["O", 0.2665, 0.3962, 0.9118], ["O", 0.4907, 0.9805, 0.963], ["O", 0.5486, 0.3959, 0.674], ["Nb", 0.8007, 0.6893, 0.8042], ["O", 0.8495, 0.2886, 0.7964], ["Nb", 0.8377, 0.3257, 0.759], ["O", 0.1453, 0.2589, 0.7899], ["O", 0.6627, 0.6531, 0.6636], ["O", 0.651, 0.8395, 0.6258], ["N", 0.6439, 0.9639, 0.9118], ["O", 0.9806, 0.1889, 0.8317], ["Nb", 0.2246, 0.8085, 0.8852], ["O", 0.0089, 0.3363, 0.6665], ["O", 0.6537, 0.2906, 0.9618], ["O", 0.6787, 0.7358, 0.7801], ["Nb", 0.978, 0.5152, 0.833], ["O", 0.236, 0.0355, 0.802], ["N", 0.3582, 0.1603, 0.9584], ["Nb", 0.4984, 0.1458, 0.9437], ["O", 0.3121, 0.6382, 0.6214], ["O", 0.3708, 0.8936, 0.9138], ["B", 0.2637, 0.2301, 0.7262], ["O", 0.327, 0.5591, 0.8362], ["O", 0.435, 0.8609, 0.8096], ["Nb", 0.0405, 0.7037, 0.756], ["O", 0.3058, 0.7265, 0.7095], ["N", 0.8632, 0.9867, 0.6699], ["O", 0.0736, 0.7788, 0.9086], ["N", 0.5832, 0.5175, 0.7335], ["O", 0.8472, 0.5443, 0.8127], ["N", 0.5747, 0.709, 0.7042], ["Nb", 0.9961, 0.1528, 0.6438], ["O", 0.7241, 0.1126, 0.8625], ["O", 0.9189, 0.163, 0.9047], ["N", 0.9609, 0.839, 0.8201]]}, "structure_after_r2scan": {"lattice_angstrom": [[9.567, 5.524, 0.0], [-9.567, 5.524, 0.0], [0.0, 0.0, 48.044]], "sites_fractional": [["Ga", 0.0019, 0.5027, 0.5858], ["Ga", 0.1657, 0.832, 0.5833], ["Ga", 0.9986, 0.0, 0.5821], ["Ga", 0.1676, 0.3369, 0.5852], ["Ga", 0.3323, 0.6677, 0.5844], ["Ga", 0.3335, 0.1679, 0.5773], ["Ga", 0.5031, 0.5023, 0.5824], ["Ga", 0.6644, 0.8346, 0.5876], ["Ga", 0.5071, 0.0092, 0.5861], ["Ga", 0.6689, 0.333, 0.583], ["Ga", 0.835, 0.6687, 0.5847], ["Ga", 0.8368, 0.167, 0.5842], ["N", 0.1671, 0.6672, 0.5701], ["N", 0.3353, 0.0005, 0.5714], ["N", 0.1682, 0.1711, 0.5701], ["N", 0.3353, 0.5007, 0.5709], ["N", 0.4997, 0.838, 0.5726], ["N", 0.5018, 0.3328, 0.5695], ["N", 0.6694, 0.6723, 0.5712], ["N", 0.8294, 0.9968, 0.5707], ["N", 0.6718, 0.169, 0.5701], ["N", 0.8345, 0.5006, 0.5708], ["N", 0.001, 0.8348, 0.5702], ["N", 0.0024, 0.3368, 0.5711], ["Ga", 0.1663, 0.6657, 0.5301], ["Ga", 0.334, 0.9981, 0.5297], ["Ga", 0.1654, 0.1679, 0.5292], ["Ga", 0.333, 0.5, 0.5303], ["Ga", 0.5006, 0.8341, 0.5313], ["Ga", 0.502, 0.3347, 0.5289], ["Ga", 0.6683, 0.6692, 0.5306], ["Ga", 0.8312, 0.9989, 0.5303], ["Ga", 0.6677, 0.1668, 0.53], ["Ga", 0.8345, 0.5005, 0.5304], ["Ga", 0.9996, 0.8328, 0.5299], ["Ga", 0.9999, 0.3343, 0.5306], ["N", 0.0, 0.5, 0.5166], ["N", 0.1667, 0.8333, 0.5166], ["N", 0.0, 0.0, 0.5166], ["N", 0.1667, 0.3333, 0.5166], ["N", 0.3333, 0.6667, 0.5166], ["N", 0.3333, 0.1667, 0.5166], ["N", 0.5, 0.5, 0.5166], ["N", 0.6667, 0.8333, 0.5166], ["N", 0.5, 0.0, 0.5166], ["N", 0.6667, 0.3333, 0.5166], ["N", 0.8333, 0.6667, 0.5166], ["N", 0.8333, 0.1667, 0.5166], ["Ga", 0.0, 0.5, 0.4759], ["Ga", 0.1667, 0.8333, 0.4759], ["Ga", 0.0, 0.0, 0.4759], ["Ga", 0.1667, 0.3333, 0.4759], ["Ga", 0.3333, 0.6667, 0.4759], ["Ga", 0.3333, 0.1667, 0.4759], ["Ga", 0.5, 0.5, 0.4759], ["Ga", 0.6667, 0.8333, 0.4759], ["Ga", 0.5, 0.0, 0.4759], ["Ga", 0.6667, 0.3333, 0.4759], ["Ga", 0.8333, 0.6667, 0.4759], ["Ga", 0.8333, 0.1667, 0.4759], ["N", 0.1667, 0.6667, 0.4626], ["N", 0.3333, 1.0, 0.4626], ["N", 0.1667, 0.1667, 0.4626], ["N", 0.3333, 0.5, 0.4626], ["N", 0.5, 0.8333, 0.4626], ["N", 0.5, 0.3333, 0.4626], ["N", 0.6667, 0.6667, 0.4626], ["N", 0.8333, 1.0, 0.4626], ["N", 0.6667, 0.1667, 0.4626], ["N", 0.8333, 0.5, 0.4626], ["N", 0.0, 0.8333, 0.4626], ["N", 1.0, 0.3333, 0.4626], ["Ga", 0.1667, 0.6667, 0.4218], ["Ga", 0.3333, 1.0, 0.4218], ["Ga", 0.1667, 0.1667, 0.4218], ["Ga", 0.3333, 0.5, 0.4218], ["Ga", 0.5, 0.8333, 0.4218], ["Ga", 0.5, 0.3333, 0.4218], ["Ga", 0.6667, 0.6667, 0.4218], ["Ga", 0.8333, 1.0, 0.4218], ["Ga", 0.6667, 0.1667, 0.4218], ["Ga", 0.8333, 0.5, 0.4218], ["Ga", 0.0, 0.8333, 0.4218], ["Ga", 1.0, 0.3333, 0.4218], ["N", 0.0, 0.5, 0.4085], ["N", 0.1667, 0.8333, 0.4085], ["N", 0.0, 0.0, 0.4085], ["N", 0.1667, 0.3333, 0.4085], ["N", 0.3333, 0.6667, 0.4085], ["N", 0.3333, 0.1667, 0.4085], ["N", 0.5, 0.5, 0.4085], ["N", 0.6667, 0.8333, 0.4085], ["N", 0.5, 0.0, 0.4085], ["N", 0.6667, 0.3333, 0.4085], ["N", 0.8333, 0.6667, 0.4085], ["N", 0.8333, 0.1667, 0.4085], ["Ga", 0.0, 0.5, 0.3678], ["Ga", 0.1667, 0.8333, 0.3678], ["Ga", 0.0, 0.0, 0.3678], ["Ga", 0.1667, 0.3333, 0.3678], ["Ga", 0.3333, 0.6667, 0.3678], ["Ga", 0.3333, 0.1667, 0.3678], ["Ga", 0.5, 0.5, 0.3678], ["Ga", 0.6667, 0.8333, 0.3678], ["Ga", 0.5, 0.0, 0.3678], ["Ga", 0.6667, 0.3333, 0.3678], ["Ga", 0.8333, 0.6667, 0.3678], ["Ga", 0.8333, 0.1667, 0.3678], ["N", 0.1667, 0.6667, 0.3544], ["N", 0.3333, 1.0, 0.3544], ["N", 0.1667, 0.1667, 0.3544], ["N", 0.3333, 0.5, 0.3544], ["N", 0.5, 0.8333, 0.3544], ["N", 0.5, 0.3333, 0.3544], ["N", 0.6667, 0.6667, 0.3544], ["N", 0.8333, 1.0, 0.3544], ["N", 0.6667, 0.1667, 0.3544], ["N", 0.8333, 0.5, 0.3544], ["N", 0.0, 0.8333, 0.3544], ["N", 1.0, 0.3333, 0.3544], ["H", 0.3333, 1.0, 0.3332], ["H", 0.1667, 0.1667, 0.3332], ["H", 0.3333, 0.5, 0.3332], ["H", 0.5, 0.8333, 0.3332], ["H", 0.6667, 0.6667, 0.3332], ["H", 0.6667, 0.1667, 0.3332], ["H", 0.8333, 0.5, 0.3332], ["H", 0.0, 0.8333, 0.3332], ["H", 1.0, 0.3333, 0.3332], ["Ga", 0.999, 0.4979, 0.0059], ["Ga", 0.1645, 0.8391, 0.9996], ["Ga", 0.9967, 0.9983, 0.9993], ["Ga", 0.1653, 0.3339, 0.0015], ["Ga", 0.3342, 0.6657, 0.0015], ["Ga", 0.3339, 0.1659, 0.9971], ["Ga", 0.4988, 0.4968, 0.0009], ["Ga", 0.6665, 0.8344, 0.9972], ["Ga", 0.4975, 0.995, 0.0013], ["Ga", 0.6632, 0.3271, 0.9994], ["Ga", 0.8338, 0.6678, 0.9988], ["Ga", 0.8314, 0.16, 0.9985], ["N", 0.1654, 0.6685, 0.0125], ["N", 0.3324, 0.9996, 0.0136], ["N", 0.1665, 0.1658, 0.0121], ["N", 0.3336, 0.4997, 0.0149], ["N", 0.5004, 0.8311, 0.0139], ["N", 0.5001, 0.3315, 0.0133], ["N", 0.6667, 0.6667, 0.0118], ["N", 0.8312, 0.9967, 0.0136], ["N", 0.6673, 0.1628, 0.0132], ["N", 0.8305, 0.498, 0.0123], ["N", 0.9964, 0.8319, 0.014], ["N", 0.9949, 0.3294, 0.0138], ["Ga", 0.1682, 0.669, 0.0543], ["Ga", 0.3334, 0.0007, 0.0537], ["Ga", 0.167, 0.1656, 0.0532], ["Ga", 0.3339, 0.5001, 0.0546], ["Ga", 0.5014, 0.8338, 0.054], ["Ga", 0.4993, 0.3324, 0.0536], ["Ga", 0.6668, 0.6677, 0.0531], ["Ga", 0.8327, 0.999, 0.0535], ["Ga", 0.6672, 0.1659, 0.0536], ["Ga", 0.8309, 0.4999, 0.0541], ["Ga", 0.9992, 0.8335, 0.0539], ["Ga", 0.9987, 0.3307, 0.0547], ["N", 0.0, 0.5, 0.0674], ["N", 0.1667, 0.8333, 0.0674], ["N", 0.0, 0.0, 0.0674], ["N", 0.1667, 0.3333, 0.0674], ["N", 0.3333, 0.6667, 0.0674], ["N", 0.3333, 0.1667, 0.0674], ["N", 0.5, 0.5, 0.0674], ["N", 0.6667, 0.8333, 0.0674], ["N", 0.5, 0.0, 0.0674], ["N", 0.6667, 0.3333, 0.0674], ["N", 0.8333, 0.6667, 0.0674], ["N", 0.8333, 0.1667, 0.0674], ["Ga", 0.0, 0.5, 0.1081], ["Ga", 0.1667, 0.8333, 0.1081], ["Ga", 0.0, 0.0, 0.1081], ["Ga", 0.1667, 0.3333, 0.1081], ["Ga", 0.3333, 0.6667, 0.1081], ["Ga", 0.3333, 0.1667, 0.1081], ["Ga", 0.5, 0.5, 0.1081], ["Ga", 0.6667, 0.8333, 0.1081], ["Ga", 0.5, 0.0, 0.1081], ["Ga", 0.6667, 0.3333, 0.1081], ["Ga", 0.8333, 0.6667, 0.1081], ["Ga", 0.8333, 0.1667, 0.1081], ["N", 0.1667, 0.6667, 0.1214], ["N", 0.3333, 1.0, 0.1214], ["N", 0.1667, 0.1667, 0.1214], ["N", 0.3333, 0.5, 0.1214], ["N", 0.5, 0.8333, 0.1214], ["N", 0.5, 0.3333, 0.1214], ["N", 0.6667, 0.6667, 0.1214], ["N", 0.8333, 1.0, 0.1214], ["N", 0.6667, 0.1667, 0.1214], ["N", 0.8333, 0.5, 0.1214], ["N", 0.0, 0.8333, 0.1214], ["N", 1.0, 0.3333, 0.1214], ["Ga", 0.1667, 0.6667, 0.1622], ["Ga", 0.3333, 1.0, 0.1622], ["Ga", 0.1667, 0.1667, 0.1622], ["Ga", 0.3333, 0.5, 0.1622], ["Ga", 0.5, 0.8333, 0.1622], ["Ga", 0.5, 0.3333, 0.1622], ["Ga", 0.6667, 0.6667, 0.1622], ["Ga", 0.8333, 1.0, 0.1622], ["Ga", 0.6667, 0.1667, 0.1622], ["Ga", 0.8333, 0.5, 0.1622], ["Ga", 0.0, 0.8333, 0.1622], ["Ga", 1.0, 0.3333, 0.1622], ["N", 0.0, 0.5, 0.1755], ["N", 0.1667, 0.8333, 0.1755], ["N", 0.0, 0.0, 0.1755], ["N", 0.1667, 0.3333, 0.1755], ["N", 0.3333, 0.6667, 0.1755], ["N", 0.3333, 0.1667, 0.1755], ["N", 0.5, 0.5, 0.1755], ["N", 0.6667, 0.8333, 0.1755], ["N", 0.5, 0.0, 0.1755], ["N", 0.6667, 0.3333, 0.1755], ["N", 0.8333, 0.6667, 0.1755], ["N", 0.8333, 0.1667, 0.1755], ["Ga", 0.0, 0.5, 0.2162], ["Ga", 0.1667, 0.8333, 0.2162], ["Ga", 0.0, 0.0, 0.2162], ["Ga", 0.1667, 0.3333, 0.2162], ["Ga", 0.3333, 0.6667, 0.2162], ["Ga", 0.3333, 0.1667, 0.2162], ["Ga", 0.5, 0.5, 0.2162], ["Ga", 0.6667, 0.8333, 0.2162], ["Ga", 0.5, 0.0, 0.2162], ["Ga", 0.6667, 0.3333, 0.2162], ["Ga", 0.8333, 0.6667, 0.2162], ["Ga", 0.8333, 0.1667, 0.2162], ["N", 0.1667, 0.6667, 0.2296], ["N", 0.3333, 1.0, 0.2296], ["N", 0.1667, 0.1667, 0.2296], ["N", 0.3333, 0.5, 0.2296], ["N", 0.5, 0.8333, 0.2296], ["N", 0.5, 0.3333, 0.2296], ["N", 0.6667, 0.6667, 0.2296], ["N", 0.8333, 1.0, 0.2296], ["N", 0.6667, 0.1667, 0.2296], ["N", 0.8333, 0.5, 0.2296], ["N", 0.0, 0.8333, 0.2296], ["N", 1.0, 0.3333, 0.2296], ["H", 0.3333, 1.0, 0.2508], ["H", 0.1667, 0.1667, 0.2508], ["H", 0.3333, 0.5, 0.2508], ["H", 0.5, 0.8333, 0.2508], ["H", 0.6667, 0.6667, 0.2508], ["H", 0.6667, 0.1667, 0.2508], ["H", 0.8333, 0.5, 0.2508], ["H", 0.0, 0.8333, 0.2508], ["H", 1.0, 0.3333, 0.2508], ["N", 0.8485, 0.6504, 0.6235], ["Nb", 0.1987, 0.5018, 0.648], ["N", 0.1046, 0.6796, 0.8456], ["O", 0.5809, 0.3307, 0.8502], ["O", 0.8384, 0.506, 0.6668], ["O", 0.6821, 0.2037, 0.6606], ["O", 0.9537, 0.9951, 0.7739], ["O", 0.5372, 0.484, 0.6186], ["N", 0.848, 0.667, 0.761], ["O", 0.976, 0.4908, 0.7586], ["O", 0.1266, 0.6167, 0.6727], ["N", 0.3703, 0.6366, 0.7766], ["O", 0.0663, 0.6724, 0.7166], ["Nb", 0.5459, 0.0225, 0.8843], ["O", 0.2289, 0.6258, 0.8844], ["Nb", 0.497, 0.8265, 0.9357], ["O", 0.3447, 0.6664, 0.9632], ["O", 0.1493, 0.814, 0.6211], ["Nb", 0.9057, 0.2187, 0.8677], ["O", 0.826, 0.3253, 0.7131], ["O", 0.4581, 0.4913, 0.8729], ["O", 0.8861, 0.8882, 0.9164], ["O", 0.0866, 0.4584, 0.8112], ["O", 0.9708, 0.9762, 0.9614], ["Nb", 0.0115, 0.6847, 0.6439], ["Nb", 0.0063, 0.9637, 0.6908], ["Nb", 0.6608, 0.8353, 0.6653], ["O", 0.6562, 0.6194, 0.8333], ["O", 0.1269, 0.8936, 0.7517], ["N", 0.6552, 0.8509, 0.9581], ["O", 0.6377, 0.2887, 0.7561], ["Nb", 0.9859, 0.821, 0.9397], ["Nb", 0.2968, 0.5003, 0.8801], ["O", 0.3138, 0.3245, 0.7076], ["Nb", 0.1171, 0.8515, 0.8255], ["O", 0.3074, 0.2905, 0.8313], ["O", 0.6586, 0.8611, 0.7423], ["Nb", 0.1438, 0.0533, 0.7689], ["O", 0.033, 0.8306, 0.6717], ["Nb", 0.6692, 0.5069, 0.6445], ["N", 0.3202, 0.2197, 0.752], ["Nb", 0.1659, 0.3279, 0.8229], ["O", 0.4288, 0.6474, 0.9159], ["Nb", 0.5071, 0.4257, 0.8391], ["O", 0.5269, 0.1606, 0.9031], ["N", 0.3365, 0.5132, 0.6704], ["O", 0.8521, 0.6727, 0.9601], ["Nb", 0.877, 0.1087, 0.7908], ["N", 0.9039, 0.3853, 0.8633], ["Nb", 0.4715, 0.4904, 0.6927], ["O", 0.5341, 0.4255, 0.7951], ["Nb", 0.8214, 0.0033, 0.9343], ["O", 0.4777, 0.91, 0.7518], ["O", 0.1309, 0.335, 0.8654], ["Nb", 0.5148, 0.3602, 0.7597], ["O", 0.8489, 0.1399, 0.9611], ["O", 0.6592, 0.3195, 0.6219], ["O", 0.0202, 0.5237, 0.6241], ["O", 0.138, 0.8586, 0.9628], ["B", 0.6225, 0.1896, 0.6346], ["O", 0.4709, 0.4813, 0.9627], ["O", 0.1737, 0.9259, 0.8613], ["O", 0.5345, 0.0663, 0.6226], ["Nb", 0.7084, 0.7145, 0.7396], ["Nb", 0.2784, 0.6536, 0.8058], ["O", 0.865, 0.83, 0.7159], ["Nb", 0.3305, 0.4939, 0.945], ["O", 0.1206, 0.1295, 0.6695], ["O", 0.397, 0.906, 0.8619], ["O", 0.1232, 0.097, 0.7229], ["O", 0.8607, 0.1677, 0.7523], ["Nb", 0.8484, 0.3453, 0.6766], ["N", 0.5728, 0.9261, 0.6827], ["Nb", 0.5427, 0.8336, 0.7791], ["O", 0.1344, 0.7223, 0.7911], ["Nb", 0.4952, 0.8253, 0.7153], ["O", 0.8554, 0.1603, 0.6217], ["O", 0.0169, 0.0328, 0.619], ["N", 0.7078, 0.9702, 0.7999], ["O", 0.1549, 0.3328, 0.6237], ["O", 0.1684, 0.383, 0.9652], ["B", 0.1645, 0.6699, 0.7], ["O", 0.2508, 0.3867, 0.9126], ["O", 0.4884, 0.982, 0.9624], ["O", 0.5434, 0.3869, 0.6737], ["Nb", 0.7818, 0.6706, 0.804], ["O", 0.8318, 0.2718, 0.7961], ["Nb", 0.8229, 0.3118, 0.7589], ["O", 0.1295, 0.2418, 0.7886], ["O", 0.6627, 0.6477, 0.664], ["O", 0.645, 0.8305, 0.6259], ["N", 0.6383, 0.9552, 0.9108], ["O", 0.9633, 0.1707, 0.8309], ["Nb", 0.2129, 0.7946, 0.8829], ["O", 0.005, 0.325, 0.6665], ["O", 0.6572, 0.2924, 0.962], ["O", 0.6606, 0.7182, 0.7797], ["Nb", 0.9622, 0.5012, 0.8318], ["O", 0.2135, 0.0171, 0.8014], ["N", 0.3606, 0.1614, 0.9588], ["Nb", 0.5016, 0.1492, 0.9438], ["O", 0.3095, 0.6334, 0.6216], ["O", 0.3643, 0.8759, 0.913], ["B", 0.2538, 0.2179, 0.7257], ["O", 0.3139, 0.5354, 0.8342], ["O", 0.4236, 0.8359, 0.8106], ["Nb", 0.0268, 0.6901, 0.7555], ["O", 0.2973, 0.7176, 0.7088], ["N", 0.8576, 0.9804, 0.6702], ["O", 0.0722, 0.7723, 0.9089], ["N", 0.5697, 0.5095, 0.7333], ["O", 0.8267, 0.5236, 0.8112], ["N", 0.5646, 0.701, 0.703], ["Nb", 0.9882, 0.1414, 0.6444], ["O", 0.7072, 0.1007, 0.8618], ["O", 0.9027, 0.1518, 0.9036], ["N", 0.9397, 0.822, 0.8198]]}, "definitions": "The barrier for holes is the channel's valence edge less the insulator's, and that for electrons is the insulator's conduction edge less the channel's. By our own rule, the glass's valence edge passes over one filled level for every 20 anions, which in oxides usually puts it 0.2 to 0.7 eV under the highest, and with nitrogen can put it further. Its conduction edge passes over up to as many empty levels that are spread over fewer than ten atoms.", "run_times": ["r²SCAN and HSE06 on the channel's crystal (4 atoms): 11 s on 16 vCPUs (Intel Xeon).", "melt, quench and vibrations of the glass with PET-MAD, 6 runs (102 atoms): 1,749 to 2,222 s each on 4 vCPUs (AMD EPYC).", "r²SCAN relaxation of the glass in the DFT code, 6 runs (102 atoms): 201 to 1,009 s each on 16 vCPUs (Intel Xeon).", "levels of the glass in the DFT code, once with HSE06 and twice with dielectric-dependent PBE0, 6 runs (102 atoms): 433 to 757 s each on 16 vCPUs (Intel Xeon).", "melt and quench of the insulator on the channel with PET-MAD, 10 runs (285 atoms): 523 to 1,616 s each on 16 vCPUs (AMD EPYC, Intel Xeon).", "r²SCAN relaxation of the stack in the DFT code, 10 runs (375 atoms): 685 to 2,504 s each on 16 vCPUs (Intel Xeon)."]}